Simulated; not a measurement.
{"series": "A molecule breaks one of a surface atom's bonds (the proton's relay: none; the surface: Ge(110), with one H on each top Ge atom; the site: 1; the bond: to *GeH (a chain bond); the atom's end groups: (OCH₃); the atom's bonds to the solid: 3)", "what_changes": "the etchant", "about": "These values are gathered from the members' own records, and the series may have further members that aren't given here. A pair of members is compared in the methods that have both. The methods disagree on it if two put it in opposite orders, each by more than any stated margin, and it's otherwise too close to tell if one is within that margin. Signs are counted likewise. A percentage is null where the mean size is within the margin. Agreement between methods doesn't show that they're right.", "quantities": [{"quantity": "the barrier from the lowest earlier minimum on the surface to the saddle, in eV", "methods_and_checks": ["Plane-wave PAW DFT on slabs in VASP 6.6.1, with no zero-point terms. A learned potential proposed the structures, r²SCAN+rVV10 converged them, and any other method is a single point on those. Where 17 saddles from the same search were set against experiments, mostly for small molecules on silicon and metals, r²SCAN+rVV10's energy from the gas was off by 0.38 eV on average (70% of their mean size), and too low in 16. Against seven measured activation energies of eliminations from silanes, halodisilanes and germanes in the gas, r²SCAN+rVV10 with zero-point terms was off by 0.18 eV on average (8%), and missed our mark on the changes between like reactions (0.28 eV off, or about 100% of their mean size). On those molecules ωB97M-V (7%) and CCSD(T) (5%) met our marks. The highest step of one atom's removal didn't predict the measured activation energies of eight whole etches of Si and SiO₂, and missed our mark. Three of those, all by halogens or their atoms, had a stage for which no path to a stable product was found, and the other five were off by 0.8 eV on average (about 80%). These checks, and any counts of repeated searches, are from calculations in our DFT code, another code. The quickest 26 of 28 steps that were searched afresh in both codes had the same sort of outcome, though in one a search found only a part of the path. Their r²SCAN+rVV10 barriers and other energies differed by a mean 0.018 eV (under 2%), and by at most 0.05 eV but for two reaction energies (0.13 and 0.28 eV), whose searches probably found different products. The other 2 weren't compared. RPBE has no dispersion term, so can put a state that dispersion binds, as it does a large adsorbed molecule, far too high. The methods' agreement is therefore also counted without it. A value “on a cluster” is a hybrid's on the slab, corrected to the named method on a cluster that is cut from it, and so isn't independent of that hybrid's."], "members": [{"member": "HCl", "r²SCAN+rVV10": 1.84, "HSE06-D3(BJ)": 1.97, "rev-vdW-DF2": 1.71, "RPBE": 1.86, "ωB97M-V on a cluster": 2.05}, {"member": "HF", "r²SCAN+rVV10": 2.14, "HSE06-D3(BJ)": 2.37, "rev-vdW-DF2": 2.01, "RPBE": 2.18, "ωB97M-V on a cluster": 2.39}, {"member": "H₂O", "r²SCAN+rVV10": 2.03, "HSE06-D3(BJ)": 2.19, "rev-vdW-DF2": 1.99, "RPBE": 2.41, "ωB97M-V on a cluster": 2.2}], "agreement": {"margin": 0.03, "all methods but RPBE and ωB97M-V on a cluster": {"on_each_member's_sign": {"agree": 3, "disagree": 0}, "on_each_pair's_order": {"agree": 2, "disagree": 0, "too_close_to_tell": 1}}, "all methods": {"on_each_member's_sign": {"agree": 3, "disagree": 0}, "on_each_pair's_order": {"agree": 2, "disagree": 1}}, "HSE06-D3(BJ) against r²SCAN+rVV10": {"on_each_member's_sign": {"agree": 3, "disagree": 0}, "on_each_pair's_order": {"agree": 3, "disagree": 0}, "mean_difference": 0.173, "mean_absolute_difference_as_percent_of_the_mean_size": 8.7, "mean_absolute_difference_in_changes_between_members_as_percent_of_their_mean_size": 33.3}, "rev-vdW-DF2 against r²SCAN+rVV10": {"on_each_member's_sign": {"agree": 3, "disagree": 0}, "on_each_pair's_order": {"agree": 2, "disagree": 0, "too_close_to_tell": 1}, "mean_difference": -0.1, "mean_absolute_difference_as_percent_of_the_mean_size": 5.0, "mean_absolute_difference_in_changes_between_members_as_percent_of_their_mean_size": 30.0}, "RPBE against r²SCAN+rVV10": {"on_each_member's_sign": {"agree": 3, "disagree": 0}, "on_each_pair's_order": {"agree": 2, "disagree": 1}, "mean_difference": 0.147, "mean_absolute_difference_as_percent_of_the_mean_size": 7.3, "mean_absolute_difference_in_changes_between_members_as_percent_of_their_mean_size": 120.0}, "ωB97M-V on a cluster against r²SCAN+rVV10": {"on_each_member's_sign": {"agree": 3, "disagree": 0}, "on_each_pair's_order": {"agree": 3, "disagree": 0}, "mean_difference": 0.21, "mean_absolute_difference_as_percent_of_the_mean_size": 10.5, "mean_absolute_difference_in_changes_between_members_as_percent_of_their_mean_size": 26.7}}}, {"quantity": "the largest rise on the whole way from the reactants to the products, any desorption included, in eV", "methods_and_checks": ["Plane-wave PAW DFT on slabs in VASP 6.6.1, with no zero-point terms. A learned potential proposed the structures, r²SCAN+rVV10 converged them, and any other method is a single point on those. Where 17 saddles from the same search were set against experiments, mostly for small molecules on silicon and metals, r²SCAN+rVV10's energy from the gas was off by 0.38 eV on average (70% of their mean size), and too low in 16. Against seven measured activation energies of eliminations from silanes, halodisilanes and germanes in the gas, r²SCAN+rVV10 with zero-point terms was off by 0.18 eV on average (8%), and missed our mark on the changes between like reactions (0.28 eV off, or about 100% of their mean size). On those molecules ωB97M-V (7%) and CCSD(T) (5%) met our marks. The highest step of one atom's removal didn't predict the measured activation energies of eight whole etches of Si and SiO₂, and missed our mark. Three of those, all by halogens or their atoms, had a stage for which no path to a stable product was found, and the other five were off by 0.8 eV on average (about 80%). These checks, and any counts of repeated searches, are from calculations in our DFT code, another code. The quickest 26 of 28 steps that were searched afresh in both codes had the same sort of outcome, though in one a search found only a part of the path. Their r²SCAN+rVV10 barriers and other energies differed by a mean 0.018 eV (under 2%), and by at most 0.05 eV but for two reaction energies (0.13 and 0.28 eV), whose searches probably found different products. The other 2 weren't compared. RPBE has no dispersion term, so can put a state that dispersion binds, as it does a large adsorbed molecule, far too high. The methods' agreement is therefore also counted without it. A value “on a cluster” is a hybrid's on the slab, corrected to the named method on a cluster that is cut from it, and so isn't independent of that hybrid's."], "members": [{"member": "HCl", "r²SCAN+rVV10": 1.84, "HSE06-D3(BJ)": 1.97, "rev-vdW-DF2": 1.71, "RPBE": 1.86, "ωB97M-V on a cluster": 2.05}, {"member": "HF", "r²SCAN+rVV10": 2.14, "HSE06-D3(BJ)": 2.37, "rev-vdW-DF2": 2.01, "RPBE": 2.18, "ωB97M-V on a cluster": 2.39}, {"member": "H₂O", "r²SCAN+rVV10": 2.03, "HSE06-D3(BJ)": 2.19, "rev-vdW-DF2": 1.99, "RPBE": 2.46, "ωB97M-V on a cluster": 2.2}], "agreement": {"margin": 0.03, "all methods but RPBE and ωB97M-V on a cluster": {"on_each_member's_sign": {"agree": 3, "disagree": 0}, "on_each_pair's_order": {"agree": 2, "disagree": 0, "too_close_to_tell": 1}}, "all methods": {"on_each_member's_sign": {"agree": 3, "disagree": 0}, "on_each_pair's_order": {"agree": 2, "disagree": 1}}, "HSE06-D3(BJ) against r²SCAN+rVV10": {"on_each_member's_sign": {"agree": 3, "disagree": 0}, "on_each_pair's_order": {"agree": 3, "disagree": 0}, "mean_difference": 0.173, "mean_absolute_difference_as_percent_of_the_mean_size": 8.7, "mean_absolute_difference_in_changes_between_members_as_percent_of_their_mean_size": 33.3}, "rev-vdW-DF2 against r²SCAN+rVV10": {"on_each_member's_sign": {"agree": 3, "disagree": 0}, "on_each_pair's_order": {"agree": 2, "disagree": 0, "too_close_to_tell": 1}, "mean_difference": -0.1, "mean_absolute_difference_as_percent_of_the_mean_size": 5.0, "mean_absolute_difference_in_changes_between_members_as_percent_of_their_mean_size": 30.0}, "RPBE against r²SCAN+rVV10": {"on_each_member's_sign": {"agree": 3, "disagree": 0}, "on_each_pair's_order": {"agree": 2, "disagree": 1}, "mean_difference": 0.163, "mean_absolute_difference_as_percent_of_the_mean_size": 8.2, "mean_absolute_difference_in_changes_between_members_as_percent_of_their_mean_size": 136.7}, "ωB97M-V on a cluster against r²SCAN+rVV10": {"on_each_member's_sign": {"agree": 3, "disagree": 0}, "on_each_pair's_order": {"agree": 3, "disagree": 0}, "mean_difference": 0.21, "mean_absolute_difference_as_percent_of_the_mean_size": 10.5, "mean_absolute_difference_in_changes_between_members_as_percent_of_their_mean_size": 26.7}}}, {"quantity": "the saddle's energy from the gas, in eV", "methods_and_checks": ["Plane-wave PAW DFT on slabs in VASP 6.6.1, with no zero-point terms. A learned potential proposed the structures, r²SCAN+rVV10 converged them, and any other method is a single point on those. Where 17 saddles from the same search were set against experiments, mostly for small molecules on silicon and metals, r²SCAN+rVV10's energy from the gas was off by 0.38 eV on average (70% of their mean size), and too low in 16. Against seven measured activation energies of eliminations from silanes, halodisilanes and germanes in the gas, r²SCAN+rVV10 with zero-point terms was off by 0.18 eV on average (8%), and missed our mark on the changes between like reactions (0.28 eV off, or about 100% of their mean size). On those molecules ωB97M-V (7%) and CCSD(T) (5%) met our marks. The highest step of one atom's removal didn't predict the measured activation energies of eight whole etches of Si and SiO₂, and missed our mark. Three of those, all by halogens or their atoms, had a stage for which no path to a stable product was found, and the other five were off by 0.8 eV on average (about 80%). These checks, and any counts of repeated searches, are from calculations in our DFT code, another code. The quickest 26 of 28 steps that were searched afresh in both codes had the same sort of outcome, though in one a search found only a part of the path. Their r²SCAN+rVV10 barriers and other energies differed by a mean 0.018 eV (under 2%), and by at most 0.05 eV but for two reaction energies (0.13 and 0.28 eV), whose searches probably found different products. The other 2 weren't compared. RPBE has no dispersion term, so can put a state that dispersion binds, as it does a large adsorbed molecule, far too high. The methods' agreement is therefore also counted without it. A value “on a cluster” is a hybrid's on the slab, corrected to the named method on a cluster that is cut from it, and so isn't independent of that hybrid's."], "members": [{"member": "HCl", "r²SCAN+rVV10": 1.46, "HSE06-D3(BJ)": 1.61, "rev-vdW-DF2": 1.36, "RPBE": 1.89, "ωB97M-V on a cluster": 1.76}, {"member": "HF", "r²SCAN+rVV10": 1.63, "HSE06-D3(BJ)": 1.91, "rev-vdW-DF2": 1.55, "RPBE": 2.0, "ωB97M-V on a cluster": 1.96}, {"member": "H₂O", "r²SCAN+rVV10": 1.74, "HSE06-D3(BJ)": 1.94, "rev-vdW-DF2": 1.74, "RPBE": 2.46, "ωB97M-V on a cluster": 1.96}], "agreement": {"margin": 0.03, "all methods but RPBE and ωB97M-V on a cluster": {"on_each_member's_sign": {"agree": 3, "disagree": 0}, "on_each_pair's_order": {"agree": 2, "disagree": 0, "too_close_to_tell": 1}}, "all methods": {"on_each_member's_sign": {"agree": 3, "disagree": 0}, "on_each_pair's_order": {"agree": 2, "disagree": 0, "too_close_to_tell": 1}}, "HSE06-D3(BJ) against r²SCAN+rVV10": {"on_each_member's_sign": {"agree": 3, "disagree": 0}, "on_each_pair's_order": {"agree": 2, "disagree": 0, "too_close_to_tell": 1}, "mean_difference": 0.21, "mean_absolute_difference_as_percent_of_the_mean_size": 13.0, "mean_absolute_difference_in_changes_between_members_as_percent_of_their_mean_size": 46.4}, "rev-vdW-DF2 against r²SCAN+rVV10": {"on_each_member's_sign": {"agree": 3, "disagree": 0}, "on_each_pair's_order": {"agree": 3, "disagree": 0}, "mean_difference": -0.06, "mean_absolute_difference_as_percent_of_the_mean_size": 3.7, "mean_absolute_difference_in_changes_between_members_as_percent_of_their_mean_size": 35.7}, "RPBE against r²SCAN+rVV10": {"on_each_member's_sign": {"agree": 3, "disagree": 0}, "on_each_pair's_order": {"agree": 3, "disagree": 0}, "mean_difference": 0.507, "mean_absolute_difference_as_percent_of_the_mean_size": 31.5, "mean_absolute_difference_in_changes_between_members_as_percent_of_their_mean_size": 125.0}, "ωB97M-V on a cluster against r²SCAN+rVV10": {"on_each_member's_sign": {"agree": 3, "disagree": 0}, "on_each_pair's_order": {"agree": 2, "disagree": 0, "too_close_to_tell": 1}, "mean_difference": 0.283, "mean_absolute_difference_as_percent_of_the_mean_size": 17.6, "mean_absolute_difference_in_changes_between_members_as_percent_of_their_mean_size": 39.3}}}, {"quantity": "the adsorption energy, in eV", "methods_and_checks": ["Plane-wave PAW DFT on slabs in VASP 6.6.1, with no zero-point terms. A learned potential proposed the structures, r²SCAN+rVV10 converged them, and any other method is a single point on those. Where 17 saddles from the same search were set against experiments, mostly for small molecules on silicon and metals, r²SCAN+rVV10's energy from the gas was off by 0.38 eV on average (70% of their mean size), and too low in 16. Against seven measured activation energies of eliminations from silanes, halodisilanes and germanes in the gas, r²SCAN+rVV10 with zero-point terms was off by 0.18 eV on average (8%), and missed our mark on the changes between like reactions (0.28 eV off, or about 100% of their mean size). On those molecules ωB97M-V (7%) and CCSD(T) (5%) met our marks. The highest step of one atom's removal didn't predict the measured activation energies of eight whole etches of Si and SiO₂, and missed our mark. Three of those, all by halogens or their atoms, had a stage for which no path to a stable product was found, and the other five were off by 0.8 eV on average (about 80%). These checks, and any counts of repeated searches, are from calculations in our DFT code, another code. The quickest 26 of 28 steps that were searched afresh in both codes had the same sort of outcome, though in one a search found only a part of the path. Their r²SCAN+rVV10 barriers and other energies differed by a mean 0.018 eV (under 2%), and by at most 0.05 eV but for two reaction energies (0.13 and 0.28 eV), whose searches probably found different products. The other 2 weren't compared. RPBE has no dispersion term, so can put a state that dispersion binds, as it does a large adsorbed molecule, far too high. The methods' agreement is therefore also counted without it. A value “on a cluster” is a hybrid's on the slab, corrected to the named method on a cluster that is cut from it, and so isn't independent of that hybrid's."], "members": [{"member": "HCl", "r²SCAN+rVV10": -0.38, "HSE06-D3(BJ)": -0.37, "rev-vdW-DF2": -0.35, "RPBE": 0.03, "ωB97M-V on a cluster": -0.29}, {"member": "HF", "r²SCAN+rVV10": -0.51, "HSE06-D3(BJ)": -0.46, "rev-vdW-DF2": -0.47, "RPBE": -0.19, "ωB97M-V on a cluster": -0.43}, {"member": "H₂O", "r²SCAN+rVV10": -0.29, "HSE06-D3(BJ)": -0.25, "rev-vdW-DF2": -0.25, "RPBE": 0.06, "ωB97M-V on a cluster": -0.25}], "agreement": {"margin": 0.03, "all methods but RPBE and ωB97M-V on a cluster": {"on_each_member's_sign": {"agree": 3, "disagree": 0}, "on_each_pair's_order": {"agree": 3, "disagree": 0}}, "all methods": {"on_each_member's_sign": {"agree": 1, "disagree": 1, "too_close_to_tell": 1}, "on_each_pair's_order": {"agree": 2, "disagree": 0, "too_close_to_tell": 1}}, "HSE06-D3(BJ) against r²SCAN+rVV10": {"on_each_member's_sign": {"agree": 3, "disagree": 0}, "on_each_pair's_order": {"agree": 3, "disagree": 0}, "mean_difference": 0.0333, "mean_absolute_difference_as_percent_of_the_mean_size": 8.5, "mean_absolute_difference_in_changes_between_members_as_percent_of_their_mean_size": 18.2}, "rev-vdW-DF2 against r²SCAN+rVV10": {"on_each_member's_sign": {"agree": 3, "disagree": 0}, "on_each_pair's_order": {"agree": 3, "disagree": 0}, "mean_difference": 0.0367, "mean_absolute_difference_as_percent_of_the_mean_size": 9.3, "mean_absolute_difference_in_changes_between_members_as_percent_of_their_mean_size": 4.5}, "RPBE against r²SCAN+rVV10": {"on_each_member's_sign": {"agree": 1, "disagree": 1, "too_close_to_tell": 1}, "on_each_pair's_order": {"agree": 2, "disagree": 0, "too_close_to_tell": 1}, "mean_difference": 0.36, "mean_absolute_difference_as_percent_of_the_mean_size": 91.5, "mean_absolute_difference_in_changes_between_members_as_percent_of_their_mean_size": 40.9}, "ωB97M-V on a cluster against r²SCAN+rVV10": {"on_each_member's_sign": {"agree": 3, "disagree": 0}, "on_each_pair's_order": {"agree": 3, "disagree": 0}, "mean_difference": 0.07, "mean_absolute_difference_as_percent_of_the_mean_size": 17.8, "mean_absolute_difference_in_changes_between_members_as_percent_of_their_mean_size": 22.7}}}, {"quantity": "the reaction energy, in eV", "methods_and_checks": ["Plane-wave PAW DFT on slabs in VASP 6.6.1, with no zero-point terms. A learned potential proposed the structures, r²SCAN+rVV10 converged them, and any other method is a single point on those. Where 17 saddles from the same search were set against experiments, mostly for small molecules on silicon and metals, r²SCAN+rVV10's energy from the gas was off by 0.38 eV on average (70% of their mean size), and too low in 16. Against seven measured activation energies of eliminations from silanes, halodisilanes and germanes in the gas, r²SCAN+rVV10 with zero-point terms was off by 0.18 eV on average (8%), and missed our mark on the changes between like reactions (0.28 eV off, or about 100% of their mean size). On those molecules ωB97M-V (7%) and CCSD(T) (5%) met our marks. The highest step of one atom's removal didn't predict the measured activation energies of eight whole etches of Si and SiO₂, and missed our mark. Three of those, all by halogens or their atoms, had a stage for which no path to a stable product was found, and the other five were off by 0.8 eV on average (about 80%). These checks, and any counts of repeated searches, are from calculations in our DFT code, another code. The quickest 26 of 28 steps that were searched afresh in both codes had the same sort of outcome, though in one a search found only a part of the path. Their r²SCAN+rVV10 barriers and other energies differed by a mean 0.018 eV (under 2%), and by at most 0.05 eV but for two reaction energies (0.13 and 0.28 eV), whose searches probably found different products. The other 2 weren't compared. RPBE has no dispersion term, so can put a state that dispersion binds, as it does a large adsorbed molecule, far too high. The methods' agreement is therefore also counted without it. A value “on a cluster” is a hybrid's on the slab, corrected to the named method on a cluster that is cut from it, and so isn't independent of that hybrid's."], "members": [{"member": "HCl", "r²SCAN+rVV10": 0.48, "HSE06-D3(BJ)": 0.52, "rev-vdW-DF2": 0.55, "RPBE": 1.31, "ωB97M-V on a cluster": 0.5}, {"member": "HF", "note": "It's to the lowest product found. The path's own is +0.52 eV in r²SCAN+rVV10. ", "r²SCAN+rVV10": 0.34, "HSE06-D3(BJ)": 0.55, "rev-vdW-DF2": 0.45, "RPBE": 1.0}, {"member": "H₂O", "r²SCAN+rVV10": 0.9, "HSE06-D3(BJ)": 1.06, "rev-vdW-DF2": 0.98, "RPBE": 1.68, "ωB97M-V on a cluster": 0.89}], "agreement": {"margin": 0.03, "all methods but RPBE and ωB97M-V on a cluster": {"on_each_member's_sign": {"agree": 3, "disagree": 0}, "on_each_pair's_order": {"agree": 2, "disagree": 0, "too_close_to_tell": 1}}, "all methods": {"on_each_member's_sign": {"agree": 3, "disagree": 0}, "on_each_pair's_order": {"agree": 2, "disagree": 0, "too_close_to_tell": 1}}, "HSE06-D3(BJ) against r²SCAN+rVV10": {"on_each_member's_sign": {"agree": 3, "disagree": 0}, "on_each_pair's_order": {"agree": 2, "disagree": 0, "too_close_to_tell": 1}, "mean_difference": 0.137, "mean_absolute_difference_as_percent_of_the_mean_size": 23.8, "mean_absolute_difference_in_changes_between_members_as_percent_of_their_mean_size": 30.4}, "rev-vdW-DF2 against r²SCAN+rVV10": {"on_each_member's_sign": {"agree": 3, "disagree": 0}, "on_each_pair's_order": {"agree": 3, "disagree": 0}, "mean_difference": 0.0867, "mean_absolute_difference_as_percent_of_the_mean_size": 15.1, "mean_absolute_difference_in_changes_between_members_as_percent_of_their_mean_size": 7.1}, "RPBE against r²SCAN+rVV10": {"on_each_member's_sign": {"agree": 3, "disagree": 0}, "on_each_pair's_order": {"agree": 3, "disagree": 0}, "mean_difference": 0.757, "mean_absolute_difference_as_percent_of_the_mean_size": 132.0, "mean_absolute_difference_in_changes_between_members_as_percent_of_their_mean_size": 30.4}, "ωB97M-V on a cluster against r²SCAN+rVV10": {"on_each_member's_sign": {"agree": 2, "disagree": 0}, "on_each_pair's_order": {"agree": 1, "disagree": 0}, "mean_difference": 0.005, "mean_absolute_difference_as_percent_of_the_mean_size": 2.2, "mean_absolute_difference_in_changes_between_members_as_percent_of_their_mean_size": 7.1}}}]}